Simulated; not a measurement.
{"formula": "Ba2Ni7F18", "space_group": "P-1", "property": "effective masses", "method": {"name": "r²SCAN+U without spin–orbit coupling or phonons, as the bare bands' conductivity masses, averaged over each edge's carriers at 300 K", "program": "The DFT code and BoltzTraP2 26.3.1"}, "notes": ["A carrier's mass is the harmonic mean over directions.", "The distance to the next band is the least at one k-point, among the states within 0.1 eV of the edge.", "A density-of-states mass is that of one band with both spins which would hold as many carriers.", "The moments are held in their order, which a real crystal may have lost at 300 K. Another order, even of nearly the same energy, can halve or double a heavy mass.", "Values are capped at 50 mₑ. A heavier mass is only rough, and the interpolation's noise can make it far too light.", "These masses can depend strongly on the U, and with the same U two codes differed by a quarter in one of our tests. Real carriers in such a crystal may hop as small polarons, which are left out.", "Coordinates of k are in the reciprocal axes of the conventional cell.", "The remaining notes are on the crystal's structure and ground state.", "In our tests on five chlorides and bromides, the gap in r²SCAN with a U was up to 1.5 eV too narrow. We have tested no fluoride, whose gap may be several eV too narrow.", "r²SCAN+U can choose the wrong magnetic order, or give one to a crystal that really has none."], "caution": "Some of these results are doubtful; see the notes after them.", "structure": {"cell": {"a": 6.922, "b": 7.225, "c": 7.446, "alpha": 94.44, "beta": 93.24, "gamma": 115.76}, "sites": [["Ba", "2i", 0.3132, 0.6928, 0.1339], ["Ni", "1a", 0, 0, 0], ["Ni", "2i", 0.1818, 0.3848, 0.6962], ["Ni", "2i", 0.1903, 0.8769, 0.6823], ["Ni", "2i", 0.3948, 0.2786, 0.3825], ["F", "2i", 0.0807, 0.2833, 0.929], ["F", "2i", 0.0964, 0.1249, 0.2602], ["F", "2i", 0.0986, 0.6055, 0.7796], ["F", "2i", 0.1084, 0.7717, 0.4257], ["F", "2i", 0.283, 0.0077, 0.9436], ["F", "2i", 0.2953, 0.1754, 0.6212], ["F", "2i", 0.318, 0.5128, 0.4727], ["F", "2i", 0.4802, 0.5615, 0.8232], ["F", "2i", 0.4957, 0.9224, 0.6812]], "relaxed_in": "r²SCAN+U (U = 2.4 eV on Ni)", "starting_structure": "a measured one from the Crystallography Open Database"}, "values": {"electron_mass_mₑ": "over 50", "electron_masses_by_direction_mₑ": {"at 6° from a": 41, "at 9° from [01−1]": "over 50", "at 19° from [011]": "over 50"}, "electron_density_of_states_mass_mₑ": 13, "effective_density_of_conduction_states_at_300_K_per_cm3": 1.2e+21, "conduction_bottom_at": "zone-boundary point k = (0.5, −0.5, 0.5)", "distance_to_the_next_conduction_band_of_its_spin_eV": 0.03, "distance_to_the_conduction_bottom_of_the_other_spin_eV": 0.27, "hole_mass_mₑ": 18, "hole_masses_by_direction_mₑ": {"at 11° from [110]": 9.3, "at 18° from [1−10]": 24, "at 15° from c": 49}, "hole_density_of_states_mass_mₑ": 12, "effective_density_of_valence_states_at_300_K_per_cm3": 1.1e+21, "valence_top_at": "near k = (−0.29, 0.27, 0.09)", "distance_to_the_next_valence_band_of_its_spin_eV": 0.0, "distance_to_the_valence_top_of_the_other_spin_eV": 0.06}, "ground_state": {"method": "r²SCAN+U", "program": "dft", "energy_above_hull_meV_per_atom": 0, "magnetic_order": "ferrimagnetic"}, "notes_on_the_results": {"notes": ["Electrons, whose edge lies at the zone-boundary point k = (0.5, −0.5, 0.5): 40.9 mₑ at 6° from a, 120 at 9° from [01−1] and 160 at 19° from [011], with a harmonic mean of 77. Their density-of-states mass, that of one band with both spins which would hold as many carriers as all their valleys do, is 13.5 mₑ. At the edge's own wavevector, the next band of its spin lies 0.16 eV higher. Among the states within 0.1 eV of the edge, that vertical distance falls to about 0.03 eV. The other spin's edge lies about 0.27 eV higher."], "on_the_method": {"known_error": "We have no test on magnets or on bands as narrow as its electrons' and holes', whose masses depend strongly on the functional and the U, and whose real carriers often hop as small polarons."}}, "run_times": {"this_property": ["r²SCAN+U single point with band energies, 8 runs (27 atoms, 144 k-points, spin-polarised): from 41 s (bands at 1 k-point) to 2.2 min (bands at 160 k-points) on 16 vCPUs (AMD EPYC), summing to 12 min.", "BoltzTraP2, band interpolation and Boltzmann transport (27 atoms, 32 bands, 353 irreducible k-points): 8 s on 4 vCPUs (Intel Xeon).", "Together these used 3.1 vCPU-hours."]}}